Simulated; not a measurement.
{"series": "Capture at the (+2/+1) level of interstitials in germanium", "what_changes": "the atom that is put in", "about": "These values are gathered from the members' own records, and the series may have further members that aren't given here. A pair of members is compared in the methods that have both. The methods disagree on it if two put it in opposite orders, each by more than any stated margin, and it's otherwise too close to tell if one is within that margin. Signs are counted likewise. A percentage is null where the mean size is within the margin. Agreement between methods doesn't show that they're right.", "quantities": [{"quantity": "the level above the valence band, in eV", "methods_and_checks": ["DFT, in supercells of 120 to 224 sites, with the screened hybrid HSE06, r²SCAN with 1/ε∞ of exact exchange (DD-r²SCAN), the middle-range hybrid HISS and plain r²SCAN. Each has its own band edges and its own curves, along the line between the two charges' minima. A small v is a vacancy. HSE06's levels passed their lab check, missing 55 measured ones, mostly in Si, Ge and GaN, by 0.13 eV on average (10% of the gap), while HISS's and r²SCAN's failed it. HSE06's differences within a host missed by 0.14 eV, nearly their own mean size, its only three in oxides were about 0.4 eV too shallow, and no gate oxide or silicon nitride was checked."], "members": [{"member": "Ti_i", "note": "It's outside the gap in r²SCAN.", "DD-r²SCAN": 0.05, "r²SCAN": -0.05}, {"member": "V_i", "HSE06": 0.31, "DD-r²SCAN": 0.29, "HISS": 0.47, "r²SCAN": 0.17}, {"member": "Mn_i", "HSE06": 0.47, "DD-r²SCAN": 0.36, "HISS": 0.66}, {"member": "Zn_i", "note": "It's outside the gap in r²SCAN.", "HISS": 0.24}, {"member": "Ge_i", "note": "+1 is never the stable charge. Its own record has further notes. It's outside the gap in r²SCAN.", "HSE06": 0.73, "DD-r²SCAN": 0.62, "HISS": 0.82, "r²SCAN": 0.51}]}, {"quantity": "the mean of the two charges' relaxation energies, in eV", "methods_and_checks": ["DFT, in supercells of 120 to 224 sites, with the screened hybrid HSE06, r²SCAN with 1/ε∞ of exact exchange (DD-r²SCAN), the middle-range hybrid HISS and plain r²SCAN. Each has its own band edges and its own curves, along the line between the two charges' minima. A small v is a vacancy. These missed their lab check: 20 in HSE06, mostly in GaN, were too large by 0.17 eV on average (53% of their mean), as an offset and not a factor, though changes within a host were good to 28%."], "members": [{"member": "Ti_i", "HISS": 0.05, "r²SCAN": 0.05}, {"member": "V_i"}, {"member": "Mn_i", "note": "r²SCAN's rests on an extended curve."}, {"member": "Zn_i"}, {"member": "Ge_i", "note": "+1 is never the stable charge. Its own record has further notes. HSE06's, DD-r²SCAN's, HISS's and r²SCAN's rest on an extended curve."}]}, {"quantity": "the classical barrier to capturing an electron, in eV, where the level is in the gap and the curves give one under 2.5", "methods_and_checks": ["DFT, in supercells of 120 to 224 sites, with the screened hybrid HSE06, r²SCAN with 1/ε∞ of exact exchange (DD-r²SCAN), the middle-range hybrid HISS and plain r²SCAN. Each has its own band edges and its own curves, along the line between the two charges' minima. A small v is a vacancy. These missed their lab check: half of 16 in HSE06 were 0.12 to 2.3 eV where the measured activation energy is under 0.09, so a high one doesn't show that the real capture is slow."], "members": [{"member": "Ti_i", "note": "HSE06's is not found, as too few points count."}, {"member": "V_i", "note": "HSE06's is over 2.5. r²SCAN's rests on an extended curve."}, {"member": "Mn_i", "note": "HSE06's, DD-r²SCAN's, HISS's and r²SCAN's rest on an extended curve."}, {"member": "Zn_i", "note": "HSE06's is over 2.5."}, {"member": "Ge_i", "note": "+1 is never the stable charge. Its own record has further notes. HSE06's, DD-r²SCAN's and HISS's rest on an extended curve."}]}, {"quantity": "the classical barrier to capturing a hole, in eV, where the level is in the gap and the curves give one under 2.5", "methods_and_checks": ["DFT, in supercells of 120 to 224 sites, with the screened hybrid HSE06, r²SCAN with 1/ε∞ of exact exchange (DD-r²SCAN), the middle-range hybrid HISS and plain r²SCAN. Each has its own band edges and its own curves, along the line between the two charges' minima. A small v is a vacancy. These missed their lab check: half of 16 in HSE06 were 0.12 to 2.3 eV where the measured activation energy is under 0.09, so a high one doesn't show that the real capture is slow."], "members": [{"member": "Ti_i", "note": "HSE06's and HISS's rest on an extended curve.", "HSE06": 0.03, "DD-r²SCAN": 0.0}, {"member": "V_i"}, {"member": "Mn_i", "r²SCAN": 0.05}, {"member": "Zn_i", "DD-r²SCAN": 0.0}, {"member": "Ge_i", "note": "+1 is never the stable charge. Its own record has further notes.", "HISS": 0.03}]}]}